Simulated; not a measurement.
{"formula": "BaLaSb2Te6", "space_group": "P2_1/c", "property": "relaxed structure and formation energy", "method": {"name": "r²SCAN+rVV10", "program": "dft"}, "notes": ["A learned potential took the relaxation's first steps, and DFT finished it. No distortion of lower symmetry was looked for, except any that an order of spins or orbitals brings, so the crystal may be unstable against one.", "The values with spin–orbit coupling rest on a further run, with no atom moved. All the others leave it out.", "The hull is built from a list of measured and predicted phases of these elements, in the same method. Most of those were relaxed by a learned potential and then loosely by DFT, which in a few left the potential's cell as it was.", "A label such as Sb1 counts that element's sites, in the structure's order.", "The formation energy is relative to bcc Ba, double hcp La, rhombohedral Sb and trigonal Te.", "Our list of phases has no other structure of this formula, so none was compared.", "Without spin–orbit coupling, a narrow gap in r²SCAN+rVV10 of a compound of Sb, Te, Hg or Tl can be too wide as well as too narrow."], "caution": "Some of these results are doubtful; see the notes after them.", "structure": {"cell": {"a": 4.568, "b": 16.243, "c": 18.278, "beta": 92.72}, "sites": [["Ba", "4e", 0.2441, 0.2131, 0.3303], ["La", "4e", 0.2212, 0.1291, 0.5928], ["Sb", "4e", 0.2173, 0.6208, 0.472], ["Sb", "4e", 0.2424, 0.5214, 0.6957], ["Te", "4e", 0.1899, 0.5355, 0.2051], ["Te", "4e", 0.2153, 0.0787, 0.9126], ["Te", "4e", 0.262, 0.1645, 0.1303], ["Te", "4e", 0.2642, 0.7115, 0.0206], ["Te", "4e", 0.2675, 0.6751, 0.7786], ["Te", "4e", 0.3022, 0.0163, 0.4365]], "relaxed_in": "r²SCAN+rVV10", "before_relaxation": {"source": "a guess, made by putting other elements into another crystal's structure, and relaxing or resizing it with learned potentials", "space_group": "P2_1/c", "cell": {"a": 4.672, "b": 16.337, "c": 18.081, "beta": 92.24}, "sites": [["Ba", "4e", 0.239, 0.2109, 0.3292], ["La", "4e", 0.2185, 0.1298, 0.5918], ["Sb", "4e", 0.2163, 0.6201, 0.4717], ["Sb", "4e", 0.2351, 0.522, 0.6965], ["Te", "4e", 0.1945, 0.5356, 0.2046], ["Te", "4e", 0.213, 0.08, 0.9114], ["Te", "4e", 0.2561, 0.1636, 0.1298], ["Te", "4e", 0.2657, 0.713, 0.0211], ["Te", "4e", 0.2718, 0.6747, 0.7785], ["Te", "4e", 0.303, 0.0153, 0.437]]}}, "values": {"formation_energy_eV_per_atom": -0.995, "energy_above_hull_meV_per_atom": 0, "cohesive_energy_eV_per_atom": 3.7, "band_gap_eV": 0.2, "gap_is_direct": false, "least_direct_gap_eV": 0.59, "density_g_per_cm3": 6.3, "volume_Å3_per_atom": 33.87, "magnetic_order": "none", "formation_energy_with_spin_orbit_eV_per_atom": -0.988, "band_gap_with_spin_orbit_eV": 0.17, "least_direct_gap_with_spin_orbit_eV": 0.56, "dimensions_of_bonding": 3, "is_polar": false, "nearest_neighbours_Å": {"Sb–Te": 2.87, "Te–Te": 2.92, "La–Te": 3.25, "Ba–Te": 3.45}, "neighbours": {"Ba": "9 Te at 3.45 to 3.95 Å", "La": "9 Te at 3.25 to 3.48 Å", "Sb1 and Sb2": "6 Te at 2.87 to 3.42 Å [SbTe₆ octahedron, uneven bonds, angles 79 to 97°]", "Te1": "2 Sb at 2.89 and 3.23 Å, 1 Te at 3.36 Å, 1 La at 3.38 Å and 2 Ba at 3.54 and 3.95 Å", "Te2": "5 Sb at 2.96 to 3.42 Å and 1 Ba at 3.71 Å", "Te3": "3 Sb (1 at 2.90, 1 at 3.18 and 1 at 3.25 Å), 1 La at 3.43 Å and 1 Ba at 3.74 Å", "Te4 and Te5": "1 Sb at 2.87 to 2.92 Å, 2 La at 3.25 to 3.48 Å and 2 Ba at 3.45 to 3.66 Å", "Te6": "2 Te at 2.92 and 3.36 Å, 3 La (1 at 3.27, 1 at 3.38 and 1 at 3.43 Å) and 1 Ba at 3.74 Å"}, "lowest_mixture_of_other_formulas": [{"formula": "BaSbTe3", "space_group": "P2_12_12_1", "share_of_atoms": 0.5, "formation_energy_eV_per_atom": -0.937, "structure_is_from": "the Materials Project"}, {"formula": "LaTe2", "space_group": "P4bm", "share_of_atoms": 0.3, "formation_energy_eV_per_atom": -1.642, "structure_is_from": "the Materials Project"}, {"formula": "Sb8Te9", "space_group": "R-3m", "share_of_atoms": 0.189, "formation_energy_eV_per_atom": -0.115}, {"formula": "Sb", "share_of_atoms": 0.011}], "energy_above_that_mixture_meV_per_atom": -13}, "notes_on_the_results": {"notes": ["With a gap as narrow as this crystal's, r²SCAN+rVV10 can put the wrong valley lowest, as it does in Ge.", "Its formula gives only the ratio of its atoms. Judged by their distances, some form Te2 groups.", "Through its 9 Te, Ba shares faces with 2 Ba, 2 La and 1 Sb, edges with 2 La and 4 Sb, and corners with 4 La and 5 Sb. Through its 9 Te, La shares faces with 2 Ba and 2 La, edges with 2 Ba, 2 La and 4 Sb, and corners with 4 Ba and 1 Sb. Through its 6 Te, Sb1 shares edges with 2 Ba, 2 La and 7 Sb, and corners with 3 Ba and 2 Sb (Sb–Te–Sb 172°). Through its 6 Te, Sb2 shares a face with 1 Ba, edges with 2 Ba, 2 La and 5 Sb, and corners with 2 Ba, 1 La and 2 Sb (Sb–Te–Sb 172°).", "The relaxed crystal is itself among the listed phases, one built by analogy with a form of BaLaSb₂Se₆.", "No moments survive from a start with parallel spins.", "The band gap is indirect, from the zone-boundary point k = (0.5, 0.5, 0) to a point near k = (0.01, 0.06, 0.38). The least direct gap lies at a point near k = (0.4, 0.39, −0.23). Here k is in the reciprocal axes of the conventional cell."], "on_the_method": {"known_error": "On compounds with a large volume per atom in our tests, it missed measured formation enthalpies by 0.06 eV per atom and volumes by 1.7% on average. Its competing phases and elements may have used any of our builds. Put on one zero, their energies agreed within 0.13 meV per atom in nine of ten, but about one magnetic run in fifty ended in another state."}}, "run_times": {"relaxation_and_ground_state": ["The learned potential PET-MAD, first guess at the structure, which DFT may not use (40 atoms): 12 s on 4 vCPUs (AMD EPYC).", "r²SCAN+rVV10 single point, 4 runs (40 atoms): from 11 s (8 k-points) to 48 s (8 k-points, spin-polarised) on 16 vCPUs, summing to 1.8 min.", "r²SCAN+rVV10 relaxation (40 atoms, 20 k-points, 9 steps): 81 s on 16 vCPUs (Intel Xeon).", "r²SCAN+rVV10 single point with band energies, 3 runs (40 atoms, 16 k-points): from 95 s (bands at 69 k-points) to 3.6 min (bands at 70 k-points) on 16 vCPUs (Intel Xeon), summing to 6.8 min.", "r²SCAN+rVV10+SOC single point with band energies (40 atoms, 8 k-points, bands at 14 k-points): 3.3 min on 16 vCPUs (Intel Xeon).", "Together these used 3.5 vCPU-hours."]}}